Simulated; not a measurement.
{"formula": "TaW3Mo4", "space_group": "Immm", "property": "Bader charges", "method": {"name": "r²SCAN, with Bader's analysis of the density", "program": "our DFT code", "known_error": "In our tests on over 100 crystals, our DFT code's and VASP's mean charges of an element differed by 0.01 e in the median, and by about 0.3 e at most, in perchlorates, where our DFT code's match a calculation with all the electrons."}, "notes": ["Sites are numbered by element in the order of the structure's list, and are given only where an element's atoms differ by 0.05 e or more.", "A Bader charge is not an oxidation state: in a salt it's usually smaller, and in an alloy it also counts how the atoms share the space.", "Our own script averages the atoms' charges, and gives any maximum of the density on a bond between two like atoms of a non-metal or metalloid to those atoms.", "Electrons between the atoms, as in an electride, count as an atom's unless the density has a maximum there.", "The values leave out spin–orbit coupling."], "caution": "The crystal's structure or ground state is in some doubt; see the notes after the results.", "values": {"mean_charges_e": {"Ta": 0.68, "W": -0.23, "Mo": 0.0}, "charges_of_unlike_sites_e": {"W1": -0.48, "W2": -0.1, "Mo1": -0.05, "Mo2": 0.06}, "mean_basin_volumes_Å3": {"Ta": 14.6, "W": 17.0, "Mo": 15.6}}, "structure": {"cell": {"a": 3.173, "b": 4.497, "c": 17.942}, "sites": [["Ta", "2a", 0, 0, 0], ["W", "2c", 0.5, 0.5, 0], ["W", "4i", 0, 0, 0.2496], ["Mo", "4j", 0.5, 0, 0.1274], ["Mo", "4j", 0.5, 0, 0.3746]], "relaxed_in": "r²SCAN", "starting_structure": "a calculated one from the Alexandria database"}, "ground_state": {"method": "r²SCAN", "program": "our DFT code", "energy_above_hull_meV_per_atom": 23, "magnetic_order": "none"}, "notes_on_the_results": {"notes": ["The remaining notes are on the crystal's structure and ground state.", "Another structure of this formula, one from Alexandria in space group Pmmm, lies 21 meV per atom below the crystal."]}, "run_times": {"this_property": ["Our DFT code, r²SCAN single point with Bader charges (8 atoms, 768 k-points): 96 s on 4 vCPUs (Intel Xeon)."]}}